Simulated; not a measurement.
{"formula": "Nb5Si3", "space_group": "P6_3/mcm", "property": "electric field gradients and quadrupole couplings", "method": {"name": "r²SCAN", "program": "dft", "known_error": "In our tests on 74 crystals, 83 quadrupole couplings of various elements lay typically 10% from the measured ones, and within 25% four times in five, though small ones can be far off."}, "notes": ["The gradients are for atoms at rest. Vzz is the tensor's principal value of largest size. A coupling is the size of eQVzz/h, for the isotope's tabulated quadrupole moment Q (Stone, IAEA, INDC(NDS)-0833, 2021). A site's number counts its element's sites in the structure's order.", "The remaining notes are on the crystal's structure and ground state.", "A real form can lie above another if it is made at high pressure or temperature. DFT can also misrank two forms, as r²SCAN puts rutile above anatase, and hcp Co above bcc."], "caution": "Some of these results are doubtful; see the notes after them.", "structure": {"cell": {"a": 7.556, "c": 5.25}, "sites": [["Nb", "4d", "1/3", "2/3", 0], ["Nb", "6g", 0.2507, 0, 0.25], ["Si", "6g", 0.6071, 0, 0.25]], "relaxed_in": "r²SCAN", "starting_structure": "a calculated one from the Materials Project"}, "values": {"sites": {"Nb1": {"Vzz_1e21_V_per_m2": -4.56, "asymmetry": 0.0, "Vzz_axis": "along c (towards a neighbouring Nb)", "isotope": "93Nb", "quadrupole_coupling_size_MHz": 35.3, "highest_NQR_line_MHz": 5.88}, "Nb2": {"Vzz_1e21_V_per_m2": -3.72, "asymmetry": 0.08, "Vzz_axis": "at right angles to c (towards a neighbouring Si)", "isotope": "93Nb", "quadrupole_coupling_size_MHz": 28.8, "highest_NQR_line_MHz": 4.79}, "Si": {"Vzz_1e21_V_per_m2": 3.58, "asymmetry": 0.72}}}, "ground_state": {"method": "r²SCAN", "program": "dft", "energy_above_hull_meV_per_atom": 107, "magnetic_order": "none"}, "notes_on_the_results": {"notes": ["By Löwdin's projections, Nb1's d orbitals hold 4.45 electrons, and dxy + dx²−y² − (dxz + dyz)/2 − dz² is −0.14, with z along the axis of Vzz; Nb2's d orbitals hold 4.32 electrons, and dxy + dx²−y² − (dxz + dyz)/2 − dz² is −0.08, with z along the axis of Vzz. These counts move charge from anions to cations, so they compare only between sites with like neighbours, and to about 0.03 electron. A positive imbalance makes Vzz more positive, but uneven p orbitals, which aren't counted, often outweigh it.", "At Si, a coarser mesh of k-points may change the gradient by up to a quarter, or by 0.04 × 10²¹ V/m² where it is small.", "The remaining notes are on the crystal's structure and ground state.", "The crystal lies 107 meV per atom above another structure of this formula, a measured one (COD 1528784) in space group I4/mcm."]}, "run_times": {"this_property": ["r²SCAN single point with electric field gradients (16 atoms, 972 k-points): 10 s on 16 vCPUs (AMD EPYC).", "r²SCAN single point with electric field gradients (16 atoms, 490 k-points): 14 s on 4 vCPUs (AMD EPYC).", "r²SCAN single point (16 atoms, 490 k-points): 22 s on 4 vCPUs (AMD EPYC).", "Together these used 5.1 vCPU-minutes."]}}